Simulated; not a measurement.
{"formula": "Sr4Pd4O11", "space_group": "Pm", "property": "band gap", "method": {"name": "HSE06, without phonons or spin–orbit coupling, but for the values that name the coupling", "program": "dft", "known_error": "We have no test on such crystals, and in our tests on nine compounds of Pd, Pt or Ir without moments, none an oxide, fluoride or chloride, HSE06 missed the measured gap by 0.3 eV on average, either way."}, "notes": ["The change that spin–orbit coupling makes to the gap is from HSE06 made self-consistent with it.", "Coordinates of k are in the reciprocal axes of the conventional cell."], "structure": {"cell": {"a": 5.531, "b": 7.998, "c": 5.599, "beta": 90.17}, "sites": [["Sr", "1a", 0, 0, 0], ["Sr", "1a", 0.4767, 0, 0.5019], ["Sr", "1b", -0.0009, 0.5, 0.9161], ["Sr", "1b", 0.5148, 0.5, 0.408], ["Pd", "2c", 0.4968, 0.2526, 0.9567], ["Pd", "2c", 0.9938, 0.2527, 0.4589], ["O", "1a", 0.5376, 0, 0.9615], ["O", "1a", 0.9166, 0, 0.4513], ["O", "1b", 0.0797, 0.5, 0.4671], ["O", "2c", 0.1934, 0.2228, 0.7591], ["O", "2c", 0.2945, 0.2249, 0.2581], ["O", "2c", 0.7022, 0.301, 0.6733], ["O", "2c", 0.7871, 0.2984, 0.1639]], "relaxed_in": "r²SCAN", "starting_structure": "a calculated one from the Open Quantum Materials Database"}, "values": {"band_gap_eV": 0.88, "gap_type": "indirect", "valence_top_at": "zone-boundary point k = (0, 0.5, 0)", "conduction_bottom_at": "zone-boundary point k = (0.5, 0, −0.5)", "least_direct_gap_eV": 1.12, "least_direct_gap_at": "zone-boundary point k = (0.5, 0, −0.5)", "band_gap_with_spin_orbit_eV": 0.88, "least_direct_gap_with_spin_orbit_eV": 1.11}, "ground_state": {"method": "r²SCAN", "program": "dft", "energy_above_hull_meV_per_atom": 93, "band_gap_eV": 0.25, "magnetic_order": "none"}, "run_times": {"this_property": ["HSE06 single point with band energies, 2 runs (19 atoms): 34 s (24 k-points, bands at 8 k-points) and 52 s (64 k-points, bands at 4 k-points) on 16 vCPUs (AMD EPYC).", "HSE06 single point, 2 runs (19 atoms): 20 s (24 k-points) and 43 s (64 k-points) on 16 vCPUs (AMD EPYC).", "r²SCAN+SOC single point with band energies (19 atoms, 60 k-points, with a search for the band edges over many further k-points): 39 s on 16 vCPUs (AMD EPYC).", "HSE06+SOC single point with band energies (19 atoms, 24 k-points, bands at 3 k-points): 1.9 min on 32 vCPUs (AMD EPYC).", "Together these used 1.8 vCPU-hours."]}}